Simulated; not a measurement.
{"formula": "CaTe3O8", "space_group": "C2/c", "property": "lattice thermal conductivity", "of": {"temperature_K": 600}, "method": {"name": "the phonons' Boltzmann equation with three-phonon, four-phonon and isotope scattering, and wave-like tunnelling between branches, on forces from r²SCAN", "program": "The DFT code, phono3py 4.13 and FourPhonon 1.3, with our own scripts for the force constants", "known_error": "In our test of r²SCAN near 300 K on 44 crystals that are bonded in three dimensions, it lay typically 13% above single crystals' measured values and 50% above polycrystals', and one in ten was off by a factor of 2."}, "notes": ["The conductivity is a mean over directions, for the perfect lattice as it is at 0 K, whether or not that survives to this temperature.", "The force constants were fitted to the forces in 70 randomly displaced supercells, with Born charges found by perturbation theory with r²SCAN.", "The strongest bonds set the cubic forces' share, which says little of a loosely held atom.", "The carriers' medians are weighted by the heat that each mode carries, and that of the free path needn't be the product of the other two. These medians follow whichever modes still carry the heat, so more scattering can raise them.", "The carriers' speed along a direction is only its part that way, and the figures that name no direction are of the mean.", "Branches are counted from the lowest at each wavevector.", "The phonons' mesh has 270 wavevectors, and a listed mode's share of the heat is that of all its equivalent wavevectors together. The modes nearest Γ also stand for the longer waves that the mesh misses, so their shares, and those of the lowest frequencies, depend on the mesh.", "Tunnelling between branches is in the conductivity, and is left out of the shares of the heat and of the medians.", "The grains' walls are taken to scatter every phonon. The values by axis within one grain have the bulk crystal's tunnelling.", "An element's sites are numbered in the order in which the structure lists them.", "Wavevectors q are in the reciprocal axes of the conventional cell.", "The values leave out spin–orbit coupling.", "The remaining notes are on the crystal's structure and ground state.", "The gap in r²SCAN is typically 20 to 30% too narrow, by our tests."], "structure": {"cell": {"a": 12.58, "b": 5.693, "c": 10.031, "beta": 115.74}, "sites": [["Ca", "4e", 0, 0.4382, 0.25], ["Te", "4a", 0, 0, 0], ["Te", "8f", 0.2161, 0.0881, 0.858], ["O", "8f", 0.0804, 0.2181, 0.6619], ["O", "8f", 0.0989, 0.2415, 0.118], ["O", "8f", 0.1047, 0.0917, 0.4078], ["O", "8f", 0.1842, 0.3954, 0.9104]], "relaxed_in": "r²SCAN", "starting_structure": "a measured one from the Crystallography Open Database"}, "values": {"conductivity_W_per_m_K": 2.3, "conductivity_by_axis_W_per_m_K": {"a": 2.2, "b": 1.5, "c": 2.9}, "principal_conductivities_W_per_m_K": [1.5, 2.2, 3.1], "isotopically_pure_conductivity_W_per_m_K": 2.3, "conductivity_in_100_nm_grains_W_per_m_K": 1.9, "conductivity_by_axis_within_one_100_nm_grain_W_per_m_K": {"a": 2.0, "b": 1.3, "c": 2.4}, "frequency_below_which_heat_is_carried_in_100_nm_grains_cm-1": {"50%": 63, "90%": 281}, "percent_of_heat_by_the_lowest_three_branches_in_100_nm_grains": 59, "lattice_thermal_diffusivity_mm2_per_s": 0.79, "isochoric_heat_capacity_MJ_per_m3_K": 2.85, "heat_carriers": {"median_free_path_nm": 13, "median_speed_km_per_s": 2.5, "median_lifetime_ps": 4.5, "percent_of_heat_capacity_that_carries_half_the_heat": 0.69}, "heat_carriers_along_the_best_direction": {"median_speed_km_per_s": 2.2, "median_lifetime_ps": 4.6, "percent_of_heat_capacity_that_carries_half_the_heat": 0.35}, "heat_carriers_along_the_worst_direction": {"median_speed_km_per_s": 1.6, "median_lifetime_ps": 5.6, "percent_of_heat_capacity_that_carries_half_the_heat": 0.31}, "frequency_below_which_heat_is_carried_cm-1": {"50%": 53, "90%": 234}, "percent_of_heat_by_frequency_cm-1": {"0 to 50": 44, "50 to 100": 35, "100 to 150": 6, "150 to 200": 2, "200 to 250": 3, "250 to 300": 2, "300 to 350": 1, "350 to 400": 1, "400 to 450": 1, "over 450": 4}, "percent_of_heat_by_branch": {"1": 17, "2": 23, "3": 26, "4": 7, "5": 6, "6": 1, "7 to 72": 20}, "modes_that_carry_the_most_heat": [{"branch": 3, "at": "q = (0, 0, 1/5)", "equivalent_wavevectors": 2, "frequency_cm-1": 48, "speed_km_per_s": 6.5, "lifetime_ps": 12, "percent_of_heat": 5.1}, {"branch": 3, "at": "q = (0, 1/9, 1/5)", "equivalent_wavevectors": 4, "frequency_cm-1": 53, "speed_km_per_s": 5.2, "lifetime_ps": 7.3, "percent_of_heat": 3.3}, {"branch": 1, "at": "q = (0, 0, 1/5)", "equivalent_wavevectors": 2, "frequency_cm-1": 21, "speed_km_per_s": 3.4, "lifetime_ps": 27, "percent_of_heat": 3.0}, {"branch": 3, "at": "q = (1/3, 0, 0)", "equivalent_wavevectors": 2, "frequency_cm-1": 47, "speed_km_per_s": 5.7, "lifetime_ps": 6.9, "percent_of_heat": 2.7}, {"branch": 3, "at": "q = (0, 1/9, 0)", "equivalent_wavevectors": 2, "frequency_cm-1": 26, "speed_km_per_s": 4.0, "lifetime_ps": 19, "percent_of_heat": 2.5}, {"branch": 2, "at": "q = (1/3, 1/9, −1/5)", "equivalent_wavevectors": 4, "frequency_cm-1": 34, "speed_km_per_s": 3.0, "lifetime_ps": 14, "percent_of_heat": 2.4}, {"branch": 2, "at": "q = (0, 1/9, 0)", "equivalent_wavevectors": 2, "frequency_cm-1": 19, "speed_km_per_s": 2.9, "lifetime_ps": 32, "percent_of_heat": 2.2}, {"branch": 3, "at": "q = (1/3, 1/9, 0)", "equivalent_wavevectors": 4, "frequency_cm-1": 53, "speed_km_per_s": 4.6, "lifetime_ps": 4.7, "percent_of_heat": 1.8}], "heat_capacity_weighted_anharmonic_linewidth_percent_of_frequency": 3.9, "cubic_forces_at_classical_thermal_displacements_percent_of_harmonic": 19, "four_phonon_percent_of_heat_carrying_phonons_scattering": 9, "tunnelling_percent_of_conductivity": 26}, "ground_state": {"method": "r²SCAN", "program": "dft", "energy_above_hull_meV_per_atom": 0, "magnetic_order": "none"}, "notes_on_the_results": {"notes": ["The direction of the lowest principal value lies along b.", "The conductivity would be 7% higher without four-phonon scattering, and 1% lower in the relaxation-time approximation.", "Our own correction for the longest sound waves, which phono3py's mesh samples poorly, gives 12% of the conductivity.", "Tunnelling isn't calculated again for the mean values without four-phonon scattering, with one isotope of each element and in grains, but is held at 0.58 W/(m K).", "By the fitted force constants, the lowest optical mode at Γ is 74 cm⁻¹, with 76% of its kinetic energy on Te (48% on Te2 and 27% on Te1) and 24% on O; and the lowest mode of the waves that double the cell, at q = (0, 0, 1/2), is 48 cm⁻¹, with 74% of its kinetic energy on Te (52% on Te2 and 23% on Te1) and 23% on O.", "A separate calculation of its harmonic spectrum, by frozen waves, found no imaginary mode at its own wavevectors.", "The remaining notes are on the crystal's structure and ground state.", "An estimate puts this formula's other structure higher. It rests on a stored DFT result in the DFT code's r²SCAN+rVV10, shifted by a fit to the scale of the DFT code's r²SCAN. Only the shift depends on a structure that a learned potential relaxed."]}, "run_times": {"this_property": ["Drawing of randomly displaced supercells: 3 s on 4 vCPUs (AMD EPYC).", "r²SCAN single point, 72 runs: from 10 s (72 atoms, 4 k-points) to 35 s (120 atoms, 6 k-points) on 16 vCPUs (AMD EPYC), summing to 23 min.", "r²SCAN single point, 2 runs (72 atoms, 3 k-points): 15 to 18 s each on 4 vCPUs (AMD EPYC).", "r²SCAN DFPT permittivity and Born charges with their ground state (24 atoms, 30 k-points, further k-points of its own for the field's response): 4 s on one H100 GPU.", "phono3py and FourPhonon, phonon Boltzmann transport with three-phonon scattering and randomly sampled four-phonon processes, after a fit of force constants to given forces (24 atoms, 270 three-phonon q-points): 12 min on 16 vCPUs (AMD EPYC).", "Together these used 9.5 vCPU-hours and 4 s of an H100."]}}